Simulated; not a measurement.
{"subject": "Diffusion of Ar along the (11-21)[1-100] symmetric tilt boundary of Ru (hcp)", "series": ["Solutes and the host's own atoms diffusing along the (11-21)[1-100] symmetric tilt boundary of Ru (hcp), in which the moving element changes", "Diffusion of Ar along grain boundaries of Ru (hcp), in which the boundary changes", "Diffusion of Ar along the (11-21)[1-100] symmetric tilt boundary of metals, in which the host changes"], "method": "Plane-wave PAW r²SCAN, at a cutoff of 450 eV, with no spin–orbit coupling, zero-point energy, tunnelling or entropy. The periodic cell has 160 sites and one defect, 9.4 Å from its images. Its size is fixed, as are the atoms at its second boundary, 12.9 Å away. The perfect crystal's cell has 96 sites, and meshes that are about as dense. A learned potential proposed the defect's forms and the hops between them, some of several atoms at once, within about 4.5 Å of the boundary. An optimiser of ours then relaxed on r²SCAN's forces the forms that might be lowest, and the forms and saddles of the lowest routes, aiming at 0.03 eV/Å, on 5 k-points and with a Gaussian smearing of 0.25 eV. Those runs had no spin. Hops in which atoms pass from site to site in a ring round the cell were left out. Each relaxed hop was traced from end to end, in steps that move no atom by more than about 1 Å, so a short one may have no points but its ends and its top. No frequencies were calculated. Each energy is a single point on 29 k-points, with a search for lower electronic states, extrapolated from a smearing of 0.15 eV. There the program solves a few k-points and interpolates to the rest, and the search's trials take a coarser mesh. The other methods are such single points on r²SCAN's deciding structures, on 29 k-points, scaled to their own volume of Ru: PBEsol (360 eV, lengths × 0.9954) and RPBE (360 eV, lengths × 1.0116). Lengths, charges and moments are r²SCAN's. A route is a chain of hops that carries Ar on without end, at least partly along the named direction, and its migration barrier is its highest point over that defect's lowest form. A guest and its vacancy or extra atom travel together, within about half the cell's width, so routes on which they part are left out. Each activation energy counts from the lowest state in its own cell, so where the boundary binds the mover it can have a higher one than the crystal and still carry more. An activation energy adds the cost of forming that defect from the lowest state of Ar in the same cell, with the host's atoms taken from or given to the perfect crystal.", "known_errors": "In random cases without a gap, a second search, twice as hard and on another potential, changed the easiest direction's value by 0.03 eV on average (2% of the mean value), and by over 0.1 eV in 4 of 32, and the other direction's by 0.02 eV on average (1% of the mean value), and by over 0.1 eV in 3 of 32. In tests, mostly of metals' grain boundaries, a new search in a cell of about twice the area changed the easiest direction's value by 0.15 eV on average (8% of the mean value), and by over 0.1 eV in 7 of 12, and the other direction's by 0.13 eV on average (6% of the mean value), and by over 0.1 eV in 3 of 11. One ordered boundary or interface at 0 K isn't a real one, which is more disordered and has many routes.", "lab_check": "This sort missed its lab check, of activation energies in metals. Differences between guests in one metal were off by 0.41 eV, or 148% of their measured size. Differences between metals' self-diffusion were off by 0.50 eV, or 54% of their measured size. Most guests' measurements are of the triple product, which includes segregation, and were compared with the route's top over the guest in the perfect crystal. The median of three of our higher-energy boundaries stood for a polycrystal. Each was taken in its easiest direction, though a real polycrystal needs the harder ones too.", "clean_boundary": {"method": "r²SCAN", "crystal": "hcp", "disorientation_deg": 35.21, "energy_J_m2": 0.995, "excess_volume_A": 0.05, "work_of_separation_J_m2": 6.13, "roomiest_hole_radius_A": 1.89, "roomiest_hole_radius_in_the_bulk_A": 1.89, "repeat_in_coincidence_cells": 1, "found_by": "A search of 2,897 trials on interatomic potentials, ranked by the learned PET-MAD, varied the grains' slide, the boundary's number of atoms and its repeat, at the crystal's composition. r²SCAN relaxed the lowest candidates, and this is the lowest of those that ended soundly, or the simplest that ties with it."}, "in_the_perfect_crystal": [{"defect": "Ar on a site", "searched": {"PET-MAD": {"starts": 5, "forms": 1}, "r²SCAN": {"forms": 1}}, "forms": [{"form": "A", "Ar": {"neighbours_A": {"Ru": [2.72, 2.72, 2.72, 2.72, 2.73, 2.73, 2.79, 2.8, 2.8, 2.8, 2.8, 2.8]}, "next_atom_beyond_those_A": 3.76, "Voronoi_volume_A3": 14.9, "from_the_nearest_Ru_site_A": 0.0, "Bader_charge_e": -0.15}, "over_the_lowest_form_eV": {"r²SCAN": 0.0}}], "lowest_form_over_the_lowest_state_of_Ar_here_eV": {"r²SCAN": 0.0, "PBEsol": 0.0, "RPBE": 0.0}}, {"defect": "Ar in place of Ru, with one Ru vacancy", "searched": {"PET-MAD": {"starts": 40, "forms": 12, "paths": 32}, "r²SCAN": {"forms": 3, "paths": 2, "further_tops_looked_at": 1}}, "forms": [{"form": "A", "Ar": {"neighbours_A": {"Ru": [2.44, 2.44, 2.45, 2.45]}, "next_atom_beyond_those_A": 3.06, "Voronoi_volume_A3": 17.7, "from_the_nearest_Ru_site_A": 1.32, "Bader_charge_e": -0.13}, "emptiest_Ru_site_before_it_was_emptied": {"neighbours_A": {"Ru": [2.64, 2.64, 2.64, 2.64, 2.64, 2.64, 2.7, 2.7, 2.7, 2.7, 2.7, 2.7]}, "next_atom_beyond_those_A": 3.78, "Voronoi_volume_A3": 13.5}, "nearest_atom_to_that_site_now_A": 1.32, "Ar_to_that_A": 1.32, "over_the_lowest_form_eV": {"r²SCAN": 0.0}}, {"form": "B", "Ar": {"neighbours_A": {"Ru": [2.41, 2.41, 2.45, 2.51]}, "next_atom_beyond_those_A": 3.01, "Voronoi_volume_A3": 17.6, "from_the_nearest_Ru_site_A": 1.35, "Bader_charge_e": -0.13}, "emptiest_Ru_site_before_it_was_emptied": {"neighbours_A": {"Ru": [2.64, 2.64, 2.64, 2.64, 2.64, 2.64, 2.7, 2.7, 2.7, 2.7, 2.7, 2.7]}, "next_atom_beyond_those_A": 3.78, "Voronoi_volume_A3": 13.5}, "nearest_atom_to_that_site_now_A": 1.36, "Ar_to_that_A": 1.36, "over_the_lowest_form_eV": {"r²SCAN": 0.12}}, {"form": "C", "Ar": {"neighbours_A": {"Ru": [2.63, 2.69, 2.71, 2.73, 2.75, 2.75, 2.76, 2.78, 2.82, 2.85, 2.86, 2.92]}, "next_atom_beyond_those_A": 3.65, "Voronoi_volume_A3": 15.0, "from_the_nearest_Ru_site_A": 0.15, "Bader_charge_e": -0.14}, "emptiest_Ru_site_before_it_was_emptied": {"neighbours_A": {"Ru": [2.64, 2.64, 2.64, 2.64, 2.64, 2.64, 2.7, 2.7, 2.7, 2.7, 2.7, 2.7]}, "next_atom_beyond_those_A": 3.78, "Voronoi_volume_A3": 13.5}, "nearest_atom_to_that_site_now_A": 2.47, "Ar_to_that_A": 4.5, "over_the_lowest_form_eV": {"r²SCAN": 2.01}}], "lowest_form_over_the_lowest_state_of_Ar_here_eV": {"r²SCAN": 0.61, "PBEsol": 0.9, "RPBE": 0.64}, "main_hops": [{"hop": 1, "between_forms": ["A", "C"], "atoms_that_move_A": [["Ru", 2.63], ["Ar", 1.22]], "Ar_at_the_top": {"neighbours_A": {"Ru": [2.44, 2.44, 2.64, 2.72, 2.81, 2.91, 2.91, 3.01, 3.02, 3.03]}, "next_atom_beyond_those_A": 3.17, "Voronoi_volume_A3": 15.9, "Bader_charge_e": -0.14}, "top_over_its_two_ends_eV": {"r²SCAN": [3.01, 0.99]}, "top_over_the_lowest_form_eV": {"r²SCAN": 3.01}}, {"hop": 2, "between_forms": ["B", "C"], "atoms_that_move_A": [["Ru", 2.46], ["Ar", 1.22]], "Ar_at_the_top": {"neighbours_A": {"Ru": [2.46, 2.53, 2.54, 2.58, 2.77, 2.84, 2.96, 3.04, 3.11, 3.11, 3.11]}, "next_atom_beyond_those_A": 3.31, "Voronoi_volume_A3": 15.9, "Bader_charge_e": -0.14}, "top_over_its_two_ends_eV": {"r²SCAN": [2.98, 1.09]}, "top_over_the_lowest_form_eV": {"r²SCAN": 3.1}}], "lowest_route_in_any_direction": {"hops_in_a_repeat": 8, "repeat_A": 4.26, "highest_hop": 2, "migration_barrier_eV": {"r²SCAN": 3.1, "PBEsol": 3.18, "RPBE": 2.87}}}, {"defect": "Ar as an interstitial, or on a site beside an interstitial Ru atom", "not_calculated": "The learned potential put this defect's forms, and any routes that it found, over 1 eV above another's."}], "at_the_boundary": [{"defect": "Ar on a site", "searched": {"PET-MAD": {"starts": 23, "forms": 7}, "r²SCAN": {"forms": 3}}, "forms": [{"form": "A", "Ar": {"height_A": 1.18, "neighbours_A": {"Ru": [2.49, 2.62, 2.63, 2.64, 2.76, 2.81, 2.85, 2.88, 2.89, 2.95, 3.02, 3.14, 3.21]}, "next_atom_beyond_those_A": 3.74, "Voronoi_volume_A3": 15.1, "from_the_nearest_Ru_site_A": 0.21, "Bader_charge_e": -0.15}, "over_the_lowest_form_eV": {"r²SCAN": 0.0}}, {"form": "B", "Ar": {"height_A": 0.6, "neighbours_A": {"Ru": [2.5, 2.59, 2.66, 2.68, 2.75, 2.79, 2.81, 2.83, 2.85, 2.89, 3.04, 3.14, 3.26]}, "next_atom_beyond_those_A": 3.75, "Voronoi_volume_A3": 15.0, "from_the_nearest_Ru_site_A": 0.15, "Bader_charge_e": -0.15}, "over_the_lowest_form_eV": {"r²SCAN": 0.04}}], "lowest_form_over_the_lowest_state_of_Ar_here_eV": {"r²SCAN": 0.05, "PBEsol": 0.0, "RPBE": 0.01}}, {"defect": "Ar in place of Ru, with one Ru vacancy", "searched": {"PET-MAD": {"starts": 267, "forms": 203, "paths": 1014}, "r²SCAN": {"forms": 19, "paths": 19, "further_tops_looked_at": 17}}, "forms": [{"form": "A", "Ar": {"height_A": 0.0, "neighbours_A": {"Ru": [2.39, 2.54, 2.54]}, "next_atom_beyond_those_A": 2.89, "Voronoi_volume_A3": 18.2, "from_the_nearest_Ru_site_A": 1.26, "Bader_charge_e": -0.1}, "emptiest_Ru_site_before_it_was_emptied": {"height_A": 0.72, "neighbours_A": {"Ru": [2.52, 2.57, 2.61, 2.64, 2.65, 2.65, 2.66, 2.67, 2.7, 2.72, 2.99, 3.11]}, "next_atom_beyond_those_A": 3.41, "Voronoi_volume_A3": 13.7}, "nearest_atom_to_that_site_now_A": 1.27, "Ar_to_that_A": 1.27, "over_the_lowest_form_eV": {"r²SCAN": 0.0}}, {"form": "B", "Ar": {"height_A": 1.0, "neighbours_A": {"Ru": [2.42, 2.44, 2.58, 2.66, 2.9, 3.03]}, "next_atom_beyond_those_A": 3.13, "Voronoi_volume_A3": 18.0, "from_the_nearest_Ru_site_A": 1.2, "Bader_charge_e": -0.12}, "emptiest_Ru_site_before_it_was_emptied": {"height_A": 0.72, "neighbours_A": {"Ru": [2.52, 2.57, 2.61, 2.64, 2.65, 2.65, 2.66, 2.67, 2.7, 2.72, 2.99, 3.11]}, "next_atom_beyond_those_A": 3.41, "Voronoi_volume_A3": 13.7}, "nearest_atom_to_that_site_now_A": 1.38, "Ar_to_that_A": 1.38, "over_the_lowest_form_eV": {"r²SCAN": 0.05}}, {"form": "C", "Ar": {"height_A": 0.36, "neighbours_A": {"Ru": [2.39, 2.47, 2.51, 2.61]}, "next_atom_beyond_those_A": 2.98, "Voronoi_volume_A3": 17.8, "from_the_nearest_Ru_site_A": 1.29, "Bader_charge_e": -0.12}, "emptiest_Ru_site_before_it_was_emptied": {"height_A": 0.0, "neighbours_A": {"Ru": [2.58, 2.58, 2.61, 2.61, 2.65, 2.65, 2.71, 2.71, 2.78, 2.78, 2.85, 2.85]}, "next_atom_beyond_those_A": 3.63, "Voronoi_volume_A3": 13.7}, "nearest_atom_to_that_site_now_A": 1.32, "Ar_to_that_A": 1.32, "over_the_lowest_form_eV": {"r²SCAN": 0.21}}, {"form": "D", "Ar": {"height_A": 1.31, "neighbours_A": {"Ru": [2.37, 2.52, 2.56, 2.57]}, "next_atom_beyond_those_A": 2.98, "Voronoi_volume_A3": 18.0, "from_the_nearest_Ru_site_A": 1.23, "Bader_charge_e": -0.11}, "emptiest_Ru_site_before_it_was_emptied": {"height_A": 0.72, "neighbours_A": {"Ru": [2.52, 2.57, 2.61, 2.64, 2.65, 2.65, 2.66, 2.67, 2.7, 2.72, 2.99, 3.11]}, "next_atom_beyond_those_A": 3.41, "Voronoi_volume_A3": 13.7}, "nearest_atom_to_that_site_now_A": 1.44, "Ar_to_that_A": 1.44, "over_the_lowest_form_eV": {"r²SCAN": 0.48}}, {"form": "E", "Ar": {"height_A": 1.65, "neighbours_A": {"Ru": [2.39, 2.43, 2.45, 2.66, 2.83]}, "next_atom_beyond_those_A": 3.04, "Voronoi_volume_A3": 17.7, "from_the_nearest_Ru_site_A": 1.27, "Bader_charge_e": -0.13}, "emptiest_Ru_site_before_it_was_emptied": {"height_A": 1.34, "neighbours_A": {"Ru": [2.57, 2.58, 2.58, 2.63, 2.67, 2.67, 2.68, 2.69, 2.69, 2.7, 2.85, 3.11]}, "next_atom_beyond_those_A": 3.41, "Voronoi_volume_A3": 13.7}, "nearest_atom_to_that_site_now_A": 1.4, "Ar_to_that_A": 1.4, "over_the_lowest_form_eV": {"r²SCAN": 0.66}}, {"form": "F", "Ar": {"height_A": 0.0, "neighbours_A": {"Ru": [2.4, 2.4, 2.43, 2.51, 2.51]}, "next_atom_beyond_those_A": 3.28, "Voronoi_volume_A3": 17.2, "from_the_nearest_Ru_site_A": 1.49, "Bader_charge_e": -0.16}, "emptiest_Ru_site_before_it_was_emptied": {"height_A": 0.72, "neighbours_A": {"Ru": [2.52, 2.57, 2.61, 2.64, 2.65, 2.65, 2.66, 2.67, 2.7, 2.72, 2.99, 3.11]}, "next_atom_beyond_those_A": 3.41, "Voronoi_volume_A3": 13.7}, "nearest_atom_to_that_site_now_A": 1.5, "Ar_to_that_A": 1.5, "over_the_lowest_form_eV": {"r²SCAN": 1.11}}], "lowest_form_over_the_lowest_state_of_Ar_here_eV": {"r²SCAN": 0.0, "PBEsol": 0.21, "RPBE": 0.0}, "main_hops": [{"hop": 1, "between_forms": ["one that isn't listed", "one that isn't listed"], "atoms_that_move_A": [["Ru", 2.95], ["Ar", 1.27]], "Ar_at_the_top": {"height_A": 0.63, "neighbours_A": {"Ru": [2.45, 2.47, 2.53, 2.7, 2.7, 2.83, 2.85, 2.86, 2.87, 3.06]}, "next_atom_beyond_those_A": 3.15, "Voronoi_volume_A3": 15.0, "Bader_charge_e": -0.17}, "top_over_the_lowest_form_eV": {"r²SCAN": 2.66}}, {"hop": 2, "between_forms": ["one that isn't listed", "one that isn't listed"], "atoms_that_move_A": [["Ru", 2.59], ["Ar", 1.32]], "Ar_at_the_top": {"height_A": 0.0, "neighbours_A": {"Ru": [2.39, 2.63, 2.63, 2.69, 2.7, 2.92, 2.92, 3.04, 3.04, 3.08, 3.08]}, "next_atom_beyond_those_A": 3.43, "Voronoi_volume_A3": 16.0, "Bader_charge_e": -0.16, "moment_muB": 0.01}, "top_over_the_lowest_form_eV": {"r²SCAN": 2.7}}, {"hop": 3, "between_forms": ["C", "one that isn't listed"], "atoms_that_move_A": [["Ru", 2.73], ["Ar", 1.33]], "Ar_at_the_top": {"height_A": 0.57, "neighbours_A": {"Ru": [2.38, 2.56, 2.61, 2.71, 2.79, 2.9, 2.94, 2.95, 2.97, 3.05]}, "next_atom_beyond_those_A": 3.17, "Voronoi_volume_A3": 15.7, "Bader_charge_e": -0.17, "moment_muB": 0.01}, "top_over_the_lowest_form_eV": {"r²SCAN": 2.74}}, {"hop": 4, "between_forms": ["F", "C"], "atoms_that_move_A": [["Ru", 2.97], ["Ar", 1.31]], "Ar_at_the_top": {"height_A": 0.64, "neighbours_A": {"Ru": [2.43, 2.5, 2.56, 2.7, 2.73, 2.77, 2.8, 2.93, 2.97, 3.02]}, "next_atom_beyond_those_A": 3.13, "Voronoi_volume_A3": 15.1, "Bader_charge_e": -0.17}, "top_over_its_two_ends_eV": {"r²SCAN": [1.67, 2.57]}, "top_over_the_lowest_form_eV": {"r²SCAN": 2.78}}, {"hop": 5, "between_forms": ["E", "B"], "atoms_that_move_A": [["Ru", 2.79], ["Ar", 1.38]], "Ar_at_the_top": {"height_A": 1.11, "neighbours_A": {"Ru": [2.37, 2.51, 2.53]}, "next_atom_beyond_those_A": 2.8, "Voronoi_volume_A3": 15.5, "Bader_charge_e": -0.17, "moment_muB": 0.01}, "top_over_its_two_ends_eV": {"r²SCAN": [2.33, 2.93]}, "top_over_the_lowest_form_eV": {"r²SCAN": 2.99}}, {"hop": 6, "between_forms": ["E", "D"], "atoms_that_move_A": [["Ru", 2.78], ["Ar", 1.15]], "Ar_at_the_top": {"height_A": 1.87, "neighbours_A": {"Ru": [2.38, 2.74, 2.74, 2.75, 2.75, 2.8, 2.83, 2.84, 2.87, 2.88, 3.03]}, "next_atom_beyond_those_A": 3.5, "Voronoi_volume_A3": 15.5, "Bader_charge_e": -0.17}, "top_over_its_two_ends_eV": {"r²SCAN": [2.35, 2.53]}, "top_over_the_lowest_form_eV": {"r²SCAN": 3.01}}], "lowest_route_along_[1-100]": {"hops_in_a_repeat": 17, "repeat_A": {"[1-100]": 9.37, "[11-2-6]": 0.0}, "highest_hop": 4, "migration_barrier_eV": {"r²SCAN": 2.78, "PBEsol": 2.76, "RPBE": 2.6}}, "lowest_route_along_[11-2-6]": {"hops_in_a_repeat": 12, "repeat_A": {"[1-100]": 2.34, "[11-2-6]": 4.47}, "highest_hop": 6, "migration_barrier_eV": {"r²SCAN": 3.01, "PBEsol": 3.02, "RPBE": 2.77}}}, {"defect": "Ar as an interstitial, or on a site beside an interstitial Ru atom", "not_calculated": "The learned potential put this defect's forms, and any routes that it found, over 1 eV above another's."}], "result": {"in the perfect crystal": {"carried_in_r²SCAN_by": "Ar in place of Ru, with one Ru vacancy", "activation_energy_eV": {"r²SCAN": 3.72, "PBEsol": 4.08, "RPBE": 3.51}}, "along [1-100]": {"carried_in_r²SCAN_by": "Ar in place of Ru, with one Ru vacancy", "activation_energy_eV": {"r²SCAN": 2.78, "PBEsol": 2.96, "RPBE": 2.6}}, "along [11-2-6]": {"carried_in_r²SCAN_by": "Ar in place of Ru, with one Ru vacancy", "activation_energy_eV": {"r²SCAN": 3.01, "PBEsol": 3.22, "RPBE": 2.77}}, "segregation_energy_eV_negative_if_bound": {"r²SCAN": -1.26, "PBEsol": -1.18, "RPBE": -1.12}, "easiest_top_over_the_lowest_state_in_the_perfect_crystal_eV": {"r²SCAN": 1.52, "PBEsol": 1.78, "RPBE": 1.49}, "easiest_direction_less_the_perfect_crystal_eV": {"r²SCAN": -0.94, "PBEsol": -1.11, "RPBE": -0.91}, "agreement": "The methods agree on the sign. In r²SCAN, PBEsol and RPBE the activation energy is lower along the boundary. They span 0.20 eV, or 18% of the largest.", "with_the_segregation_energy_counted": {"about": "That difference plus the segregation energy is the change in the activation energy of the flux of Ar, while it's dilute and in equilibrium with the perfect crystal. A strongly bound one soon fills its sites, and then gains less.", "easiest_direction_less_the_perfect_crystal_eV": {"r²SCAN": -2.19, "PBEsol": -2.29, "RPBE": -2.02}, "agreement": "The methods agree on the sign. In r²SCAN, PBEsol and RPBE that flux has a lower activation energy along the boundary. They span 0.27 eV, or 12% of the largest."}, "log10_rates": {"about": "The common logarithm of (kT/h) exp(−E/kT), per second, with that activation energy as E. The prefactor is assumed, and entropies and correlation are left out, so it may be off by a few powers of ten.", "at_100_C": {"easiest direction": {"r²SCAN": -24.7, "PBEsol": -27.1, "RPBE": -22.2, "spread": 4.9}, "perfect crystal": {"r²SCAN": -37.4, "PBEsol": -42.2, "RPBE": -34.5, "spread": 7.7}}, "at_400_C": {"easiest direction": {"r²SCAN": -7.7, "PBEsol": -9.0, "RPBE": -6.3, "spread": 2.7}, "perfect crystal": {"r²SCAN": -14.7, "PBEsol": -17.4, "RPBE": -13.1, "spread": 4.3}}}}, "structures": {"of": "Ar in place of Ru, with one Ru vacancy, at the boundary, relaxed in r²SCAN", "cell_A": [[9.3673, 0.0, 0.0], [-4.6836, 8.9433, 0.0], [0.0, 0.0, 25.8807]], "boundary_at_z_A": 12.94, "symbols": "Ru Ru Ru Ru Ru Ru Ru Ru Ru Ru Ru Ru Ru Ru Ru Ru Ru Ru Ru Ru Ru Ru Ru Ru Ru Ru Ru Ru Ru Ru Ru Ru Ru Ru Ru Ru Ru Ru Ru Ru Ru Ru Ru Ru Ru Ru Ru Ru Ru Ru Ru Ru Ru Ru Ru Ru Ru Ru Ru Ru Ru Ru Ru Ru Ru Ru Ru Ru Ru Ru Ru Ru Ru Ru Ru Ru Ru Ru Ru Ru Ru Ru Ru Ru Ru Ru Ru Ru Ru Ru Ru Ru Ru Ru Ru Ru Ru Ru Ru Ru Ru Ru Ru Ru Ru Ru Ru Ru Ru Ru Ru Ru Ru Ru Ru Ru Ru Ru Ru Ru Ru Ru Ru Ru Ru Ru Ru Ru Ru Ru Ru Ru Ru Ru Ru Ru Ru Ru Ru Ru Ru Ru Ru Ru Ru Ru Ru Ru Ru Ru Ru Ru Ru Ru Ru Ru Ru Ru Ar", "lowest_form_A": [[2.34, 2.52, 0.0], [1.03, 0.38, 0.72], [0.16, 2.82, 1.34], [3.35, 0.81, 1.94], [1.33, 0.81, 23.94], [-0.16, 2.82, 24.54], [3.65, 0.38, 25.16], [0.0, 6.99, 0.0], [-1.31, 4.85, 0.72], [-2.18, 7.29, 1.34], [1.01, 5.28, 1.94], [-1.01, 5.28, 23.94], [-2.5, 7.29, 24.54], [1.31, 4.85, 25.16], [7.02, 2.52, 0.0], [5.72, 0.38, 0.72], [4.84, 2.82, 1.34], [8.03, 0.81, 1.94], [6.02, 0.81, 23.94], [4.53, 2.82, 24.54], [8.33, 0.38, 25.16], [4.68, 6.99, 0.0], [3.38, 4.85, 0.72], [2.5, 7.29, 1.34], [5.69, 5.28, 1.94], [3.68, 5.28, 23.94], [2.18, 7.29, 24.54], [5.99, 4.85, 25.16], [2.49, 3.22, 2.61], [0.96, 1.2, 3.25], [0.18, 3.65, 3.89], [3.3, 1.62, 4.54], [2.51, 4.06, 5.19], [0.95, 2.03, 5.83], [2.51, -0.0, 6.47], [3.29, 2.44, 7.1], [0.16, 0.4, 7.74], [0.94, 2.85, 8.39], [2.51, 0.82, 9.06], [-1.39, 3.26, 9.68], [0.14, 1.25, 10.32], [0.95, 3.66, 10.99], [2.49, 1.65, 11.61], [-0.01, 1.98, 12.89], [1.32, 4.11, 13.66], [2.19, 1.66, 14.27], [-0.92, 3.64, 14.98], [-0.13, 1.21, 15.56], [1.39, 3.27, 16.17], [2.17, 0.82, 16.82], [-0.93, 2.85, 17.47], [-0.17, 0.39, 18.12], [1.39, 2.44, 18.78], [2.18, -0.0, 19.41], [-0.95, 2.03, 20.05], [2.17, 4.07, 20.69], [1.38, 1.62, 21.34], [-0.18, 3.65, 22.0], [3.72, 1.2, 22.63], [2.19, 3.22, 23.27], [0.15, 7.7, 2.61], [-1.38, 5.67, 3.25], [-2.16, 8.12, 3.88], [0.95, 6.09, 4.54], [0.17, 8.53, 5.19], [-1.39, 6.5, 5.83], [0.16, 4.47, 6.47], [0.95, 6.9, 7.11], [-2.18, 4.88, 7.75], [-1.4, 7.32, 8.41], [0.15, 5.27, 9.06], [-3.74, 7.76, 9.68], [-2.21, 5.74, 10.32], [-1.36, 8.12, 11.01], [0.11, 6.07, 11.62], [-3.69, 8.61, 12.2], [-2.34, 6.53, 12.94], [-1.0, 8.61, 13.67], [-0.13, 6.15, 14.29], [-3.33, 8.12, 14.87], [-2.48, 5.74, 15.56], [-0.95, 7.76, 16.2], [-0.15, 5.31, 16.85], [-3.29, 7.32, 17.48], [-2.5, 4.88, 18.13], [-0.95, 6.91, 18.78], [-0.16, 4.46, 19.42], [-3.3, 6.5, 20.05], [-0.17, 8.54, 20.69], [-0.96, 6.1, 21.34], [-2.52, 8.12, 22.0], [1.38, 5.67, 22.63], [-0.15, 7.7, 23.28], [7.18, 3.23, 2.61], [5.65, 1.2, 3.25], [4.86, 3.65, 3.88], [7.98, 1.62, 4.54], [7.2, 4.06, 5.19], [5.63, 2.03, 5.83], [7.19, 0.0, 6.47], [7.97, 2.44, 7.13], [4.85, 0.39, 7.76], [5.61, 2.85, 8.41], [7.18, 0.81, 9.05], [3.29, 3.26, 9.71], [4.81, 1.21, 10.32], [5.6, 3.64, 10.9], [7.2, 1.58, 11.61], [3.36, 4.1, 12.22], [4.69, 1.98, 12.99], [6.85, 1.58, 14.27], [3.73, 3.66, 14.89], [4.55, 1.26, 15.56], [6.08, 3.26, 16.2], [6.87, 0.81, 16.83], [3.74, 2.85, 17.49], [4.52, 0.4, 18.14], [6.08, 2.44, 18.75], [6.86, 0.0, 19.41], [3.73, 2.03, 20.05], [6.85, 4.06, 20.69], [6.07, 1.62, 21.34], [4.5, 3.65, 21.99], [8.4, 1.2, 22.63], [6.87, 3.23, 23.27], [4.83, 7.7, 2.61], [3.3, 5.67, 3.25], [2.52, 8.12, 3.88], [5.64, 6.09, 4.54], [4.85, 8.54, 5.19], [3.29, 6.5, 5.83], [4.85, 4.46, 6.47], [5.63, 6.9, 7.1], [2.5, 4.88, 7.75], [3.28, 7.31, 8.4], [4.83, 5.31, 9.03], [0.94, 7.71, 9.71], [2.48, 5.71, 10.34], [3.33, 8.14, 10.98], [4.81, 6.15, 11.59], [1.0, 8.54, 12.21], [2.34, 6.42, 12.94], [3.68, 8.54, 13.67], [4.57, 6.07, 14.26], [1.35, 8.14, 14.9], [2.2, 5.71, 15.54], [3.75, 7.71, 16.17], [4.53, 5.27, 16.82], [1.4, 7.32, 17.48], [2.18, 4.88, 18.13], [3.73, 6.9, 18.77], [4.52, 4.47, 19.41], [1.39, 6.51, 20.05], [4.51, 8.53, 20.69], [3.73, 6.09, 21.34], [2.16, 8.12, 22.0], [6.06, 5.67, 22.63], [4.53, 7.7, 23.27], [-2.35, 4.14, 12.94]], "top_of_the_easiest_route_A": [[2.34, 2.52, 0.0], [1.03, 0.38, 0.72], [0.16, 2.82, 1.34], [3.35, 0.81, 1.94], [1.33, 0.81, 23.94], [-0.16, 2.82, 24.54], [3.65, 0.38, 25.16], [0.0, 6.99, 0.0], [-1.31, 4.85, 0.72], [-2.18, 7.29, 1.34], [1.01, 5.28, 1.94], [-1.01, 5.28, 23.94], [-2.5, 7.29, 24.54], [1.31, 4.85, 25.16], [7.02, 2.52, 0.0], [5.72, 0.38, 0.72], [4.84, 2.82, 1.34], [8.03, 0.81, 1.94], [6.02, 0.81, 23.94], [4.53, 2.82, 24.54], [8.33, 0.38, 25.16], [4.68, 6.99, 0.0], [3.38, 4.85, 0.72], [2.5, 7.29, 1.34], [5.69, 5.28, 1.94], [3.68, 5.28, 23.94], [2.18, 7.29, 24.54], [5.99, 4.85, 25.16], [2.5, 3.23, 2.61], [0.97, 1.21, 3.25], [0.18, 3.66, 3.89], [3.3, 1.64, 4.54], [2.52, 4.08, 5.19], [0.96, 2.05, 5.83], [2.51, 0.02, 6.46], [3.3, 2.46, 7.1], [0.18, 0.43, 7.77], [0.95, 2.88, 8.39], [2.52, 0.84, 9.05], [-1.41, 3.26, 9.61], [0.15, 1.28, 10.31], [1.07, 3.71, 10.88], [2.55, 1.66, 11.55], [0.71, 2.72, 13.24], [2.3, 1.44, 14.31], [-0.99, 3.64, 15.02], [-0.16, 1.2, 15.55], [1.38, 3.22, 16.13], [2.17, 0.78, 16.84], [-0.95, 2.83, 17.48], [-0.17, 0.39, 18.11], [1.39, 2.42, 18.74], [2.17, -0.02, 19.42], [-0.96, 2.01, 20.05], [2.16, 4.04, 20.69], [1.38, 1.61, 21.34], [-0.18, 3.64, 22.0], [3.72, 1.19, 22.63], [2.19, 3.22, 23.27], [0.15, 7.7, 2.6], [-1.38, 5.68, 3.25], [-2.16, 8.14, 3.88], [0.96, 6.11, 4.54], [0.18, 8.55, 5.19], [-1.38, 6.52, 5.83], [0.17, 4.5, 6.46], [0.96, 6.93, 7.11], [-2.18, 4.92, 7.75], [-1.39, 7.35, 8.41], [0.15, 5.33, 9.06], [-3.72, 7.78, 9.72], [-2.25, 5.76, 10.33], [-1.38, 8.14, 11.0], [0.16, 6.19, 11.6], [-3.68, 8.74, 12.28], [-2.45, 6.53, 12.99], [-0.93, 8.46, 13.65], [-0.08, 6.03, 14.26], [-3.34, 8.09, 14.92], [-2.5, 5.7, 15.54], [-0.95, 7.68, 16.17], [-0.16, 5.26, 16.84], [-3.29, 7.28, 17.48], [-2.51, 4.86, 18.14], [-0.96, 6.89, 18.78], [-0.17, 4.45, 19.41], [-3.3, 6.49, 20.05], [-0.17, 8.52, 20.69], [-0.96, 6.08, 21.34], [-2.52, 8.12, 22.0], [1.37, 5.66, 22.63], [-0.15, 7.69, 23.27], [7.18, 3.23, 2.61], [5.65, 1.21, 3.25], [4.87, 3.66, 3.89], [7.98, 1.63, 4.54], [7.2, 4.08, 5.19], [5.64, 2.05, 5.83], [7.2, 0.02, 6.47], [7.98, 2.47, 7.13], [4.86, 0.42, 7.76], [5.64, 2.87, 8.41], [7.2, 0.83, 9.04], [3.3, 3.3, 9.69], [4.85, 1.25, 10.34], [5.51, 3.67, 10.97], [7.21, 1.64, 11.67], [3.21, 4.1, 12.35], [4.64, 1.95, 12.96], [5.96, 4.09, 13.61], [6.82, 1.61, 14.32], [3.76, 3.63, 14.92], [4.58, 1.19, 15.56], [6.04, 3.25, 16.19], [6.86, 0.78, 16.83], [3.73, 2.82, 17.48], [4.51, 0.37, 18.13], [6.07, 2.42, 18.78], [6.85, -0.02, 19.42], [3.72, 2.01, 20.05], [6.85, 4.05, 20.69], [6.07, 1.61, 21.34], [4.5, 3.64, 22.0], [8.4, 1.19, 22.63], [6.87, 3.22, 23.27], [4.84, 7.7, 2.61], [3.31, 5.68, 3.25], [2.52, 8.14, 3.88], [5.64, 6.11, 4.54], [4.86, 8.55, 5.18], [3.3, 6.52, 5.83], [4.85, 4.49, 6.47], [5.64, 6.94, 7.11], [2.51, 4.91, 7.75], [3.29, 7.34, 8.4], [4.85, 5.33, 9.05], [0.97, 7.76, 9.71], [2.49, 5.76, 10.34], [3.36, 8.18, 10.98], [4.83, 6.11, 11.62], [1.11, 8.61, 12.25], [2.26, 6.43, 13.03], [3.61, 8.59, 13.58], [4.52, 6.09, 14.25], [1.36, 8.06, 14.92], [2.19, 5.67, 15.52], [3.72, 7.71, 16.18], [4.51, 5.27, 16.84], [1.4, 7.28, 17.48], [2.17, 4.84, 18.12], [3.72, 6.88, 18.77], [4.51, 4.44, 19.41], [1.38, 6.48, 20.05], [4.51, 8.52, 20.69], [3.72, 6.08, 21.34], [2.16, 8.11, 21.99], [6.06, 5.66, 22.63], [4.53, 7.69, 23.27], [-1.21, 3.86, 12.3]]}, "run_times": ["search for forms and paths on the learned potential PET-MAD, 16 runs (95 to 160 atoms): 2 to 1,228 s each on 8 vCPUs (AMD EPYC, Intel Xeon).", "search for forms and paths on the learned potential PET-MAD, 2 runs (159 to 161 atoms): 4,560 to 12,604 s each on 16 vCPUs (AMD EPYC).", "force constants on the learned potential PET-MAD, from which DFT's optimiser starts, 15 runs (159 to 160 atoms): 62 to 216 s each on 8 vCPUs (AMD EPYC, Intel Xeon).", "r²SCAN relaxations of forms, paths and saddles in the DFT code, 20 runs (159 to 160 atoms): 18 to 178 s each on one H100.", "r²SCAN single point, with a search for lower electronic states, in the DFT code, 15 runs (159 to 160 atoms): 59 to 92 s each on one H100.", "PBEsol stresses of the perfect crystal, for its lattice, in the DFT code (2 atoms): 13 s on 16 vCPUs (AMD EPYC).", "PBEsol single point, with a search for lower electronic states, in the DFT code, 8 runs (159 to 160 atoms): 27 to 29 s each on one H100.", "RPBE stresses of the perfect crystal, for its lattice, in the DFT code (2 atoms): 13 s on 16 vCPUs (AMD EPYC).", "RPBE single point, with a search for lower electronic states, in the DFT code, 9 runs (159 to 160 atoms): 28 to 36 s each on one H100.", "PBEsol single point, with a search for lower electronic states, in the DFT code (160 atoms): 29 s on one H200.", "r²SCAN relaxations of forms, paths and saddles in the DFT code, 6 runs (95 to 96 atoms): 194 to 857 s each on 8 vCPUs (AMD EPYC 9755).", "r²SCAN single point, with a search for lower electronic states, in the DFT code, 7 runs (95 to 96 atoms): 676 to 1,299 s each on 8 vCPUs (AMD EPYC, AMD EPYC 9755).", "PBEsol single point, with a search for lower electronic states, in the DFT code, 4 runs (95 to 96 atoms): 238 to 590 s each on 8 vCPUs (AMD EPYC, AMD EPYC 9755).", "RPBE single point, with a search for lower electronic states, in the DFT code, 4 runs (95 to 96 atoms): 251 to 630 s each on 8 vCPUs (AMD EPYC, AMD EPYC 9755)."]}